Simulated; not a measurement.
{"formula": "SrMn2As2", "space_group": "P-3m1", "property": "relaxed structure and ground state", "method": {"name": "PBE", "program": "dft", "in_general": "The crystal is relaxed with density functional theory in a plane-wave PAW code, using PBE, a GGA functional, with spin. DFT starts from a learned potential's guess (PET-MAD or PET-OMat) where that lies near the starting structure, and from the starting structure too where the guess goes far. A few collinear magnetic orders are tried wherever a moment survives, and the relaxation keeps the starting symmetry unless such an order lowers it. All this is at 0 K, for perfectly ordered crystals, without zero-point energy, spin–orbit coupling, a Hubbard U or long-range dispersion forces."}, "structure": {"cell": {"a": 4.225, "c": 7.273}, "sites": [["Sr", "1a", 0, 0, 0], ["Mn", "2d", "1/3", "2/3", 0.3889], ["As", "2d", "1/3", "2/3", 0.7242]], "relaxed_in": "PBE", "starting_structure": "a calculated one from the Materials Project", "before_relaxation": {"space_group": "P-3m1", "cell": {"a": 4.076, "c": 7.351}, "sites": [["Sr", "1a", 0, 0, 0], ["Mn", "2d", "1/3", "2/3", 0.3877], ["As", "2d", "1/3", "2/3", 0.718]]}}, "values": {"volume_Å3_per_atom": 22.49, "density_g_per_cm3": 5.13, "formation_energy_eV_per_atom": -0.562, "band_gap_eV": 0.0, "magnetic_order": "antiferromagnetic", "net_spin_moment_μB_per_formula_unit": 0.0, "largest_atomic_spin_moment_μB": 3.55}, "notes_on_the_results": {"notes": ["Relaxed SrMn₂As₂: space group P-3m1, 5 atoms in the primitive cell, 22.49 Å³ per atom, 5.13 g/cm³", "Neighbours: Sr has 6 As at 3.16 Å [SrAs₆ octahedron, angles 84 to 96°]. Mn has 4 As (1 at 2.44 and 3 at 2.57 Å) and 3 Mn at 2.93 Å [MnAs₄ tetrahedron]. As has 4 Mn (1 at 2.44 and 3 at 2.57 Å) and 3 Sr at 3.16 Å. The shortest Sr–Mn distance is 3.74 Å.", "Formation energy: −0.562 eV per atom, from fcc Sr (space group Fm-3m), α-Mn (space group I-43m, taken as ferrimagnetic, unlike the real metal) and grey As (space group R-3m).", "Magnetism: antiferromagnetic, with no net moment. Spins are opposed in all of the Mn–Mn pairs at 2.93 Å and in none at 4.23 Å. The spins form alternating (001) layers, 1.6 to 5.7 Å apart. The moments within atomic spheres, whose radii are about 0.4 of each atom's shortest bond and so grow with it, are Mn ±3.55 μB.", "This is the lowest state found from 21 collinear starts. On one structure close to the final one, rougher runs with fewer k-points give the states these energies in meV per Mn, by the share of Mn–Mn pairs that are opposed: this order (all at 2.93 Å and all at 6.16 Å), −399; all at 2.93 Å and none at 6.16 Å, −387; 2/3 at 2.93 Å and 2/3 at 6.16 Å, −323; 1/3 at 2.93 Å and 1/3 at 6.16 Å, −189; parallel, 0. With each relaxed and with the full k-points, this state lies 329 meV per Mn below parallel spins. The list leaves out further states, from −35 up.", "Band gap (PBE): none, as the valence and conduction bands overlap, by at least 0.11 eV. The density of states at the Fermi level, averaged over about 0.1 eV, is 0.20 per eV per atom."]}, "run_times": {"this_calculation": ["The learned potential PET-OMat, first guess at the structure, which DFT may not use (5 atoms): 8 s on 4 vCPUs (Intel Xeon).", "PBE single point, 25 runs: from 4 s (5 atoms, 144 k-points, spin-polarised) to 19 s (5 atoms, 1,176 k-points, spin-polarised) on 4 vCPUs (AMD EPYC), summing to 2.7 min.", "PBE single point, 9 runs (10 atoms, spin-polarised): from 6 s to 22 s (both of those: 250 k-points, light settings) on 16 vCPUs, summing to 90 s.", "PBE relaxation, 3 runs (5 atoms, spin-polarised): from 9 s (405 k-points, 5 steps) to 15 s (405 k-points, 6 steps) on 4 vCPUs (AMD EPYC), summing to 35 s.", "PBE relaxation, 2 runs (10 atoms, spin-polarised, 6 steps): 23 s (225 k-points) and 33 s (200 k-points) on 16 vCPUs (AMD EPYC).", "PBE single point with band energies, 2 runs (5 atoms, 1,176 k-points, spin-polarised): 18 s (bands at 777 k-points) and 30 s (bands at 238 k-points) on 16 vCPUs.", "PBE single point with band energies (5 atoms, 1,176 k-points, bands at 11 k-points, spin-polarised): 15 s on 4 vCPUs (AMD EPYC).", "Together these used 66 vCPU-minutes."]}}